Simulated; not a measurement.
{"formula": "CaMg14ZnO16", "space_group": "P4/mmm", "property": "large polarons", "method": {"name": "r²SCAN, by Fröhlich's model and Feynman's solution of it, from the band masses, the Born charges and the vibrations at Γ", "program": "dft", "known_error": "In our tests on six simple semiconductors and halides, the electrons' coupling lay within 20% of the value that follows from measurements in five (listed by Devreese, arXiv:cond-mat/0004497) and was half of it in CuCl (whose measured phonon we took from memory), and holes, edges of d or f bands and compounds of Pb, Bi or Po weren't tested."}, "notes": ["Masses are in electron masses, at the polar phonons' energy from each band edge, and α is the Fröhlich coupling. The model leaves out short-range forces, which can trap a carrier whatever its α.", "The remaining notes are on the crystal's structure and ground state.", "The gap in r²SCAN is typically 20 to 30% too narrow, by our tests."], "values": {"electron_frohlich_coupling": 1.83, "electron_polaron_binding_meV": 155, "electron_polaron_mass_m_e": 0.55, "hole_frohlich_coupling": 5.6, "hole_polaron_binding_meV": null, "hole_polaron_mass_m_e": null, "mean_longitudinal_polar_phonon_meV": 83}, "structure": {"cell": {"a": 8.498, "c": 4.274}, "sites": [["Ca", "1a", 0, 0, 0], ["Mg", "2f", 0, 0.5, 0], ["Mg", "4j", 0.2535, 0.2535, 0], ["Mg", "4m", 0.256, 0, 0.5], ["Mg", "4o", 0.2509, 0.5, 0.5], ["Zn", "1c", 0.5, 0.5, 0], ["O", "1b", 0, 0, 0.5], ["O", "1d", 0.5, 0.5, 0.5], ["O", "2e", 0, 0.5, 0.5], ["O", "4k", 0.2505, 0.2505, 0.5], ["O", "4l", 0.2636, 0, 0], ["O", "4n", 0.2497, 0.5, 0]], "relaxed_in": "r²SCAN", "starting_structure": "a calculated one from the Materials Project"}, "ground_state": {"method": "r²SCAN", "program": "dft", "energy_above_hull_meV_per_atom": 42, "magnetic_order": "none"}, "notes_on_the_results": {"notes": ["ε∞ is 3.16 and ε₀ is 11.7, and 1/ε∞ − 1/ε₀, as a mean over directions, is 0.231. The longitudinal polar modes that screen most lie between 69 and 90 meV.", "Electrons: the conductivity mass is 0.39, and α uses ⟨√m⟩² = 0.38. Summed over the polar modes, α is 1.83, and with a mean phonon of 83 meV the length √(ħ/2mω) is 11.1 Å. The polaron is bound by 155 meV, and its mass is 0.55.", "Holes: the conductivity mass is 2.1, and α uses ⟨√m⟩² = 3.6. Summed over the polar modes, α is 5.60, and with a mean phonon of 83 meV the length √(ħ/2mω) is 3.6 Å. The polaron is bound by 512 meV, and its mass is 39. With the band's anisotropy, the coupling adds to the polaron's mass, to first order, as α = 10.12 would in a round band. By direction and band, the masses run from about 0.61 to 29 or more, so one mass stands for them only roughly. The polaron's binding and mass count as no value, since so strongly coupled a carrier may well trap itself and hop, which a large polaron's model doesn't describe. Many carriers would lie further from the edge than the band was followed, so the conductivity mass and the polaron's mass are rough.", "Each band within 0.12 eV of an edge is calculated out to 0.4 Å⁻¹ from it, and interpolated smoothly between the calculated directions. The conductivity mass is from the carriers' mean squared speed in those bands, by Boltzmann's weights. Their kT is set to two fifths of the phonons' energy, so that a parabolic band's current would be carried at that energy.", "For the coupling and the range of masses, a band is taken as a parabola in each direction, which understates α and the polaron's mass where it flattens further out. Where it doesn't reach the phonons' energy, the parabola is fitted where it comes nearest to that, and is rough. In the coupling, a split-off band counts by its Boltzmann factor at 300 K, or is left out if it's over 0.04 eV away and flat in some direction. A polaron's mass is the conductivity mass times the factor that Feynman's whole solution gives for the ellipsoid that best fits its band."]}, "run_times": {"this_property": ["r²SCAN DFPT Γ-point phonons, permittivity and Born charges with their ground state (32 atoms, 32 k-points, further k-points of its own for the field's response): 53 s on 16 vCPUs (AMD EPYC).", "r²SCAN single point with band energies, 2 runs (32 atoms, 32 k-points, bands at 49 k-points): 9 to 10 s each on 16 vCPUs (AMD EPYC).", "Together these used 19 vCPU-minutes."]}}